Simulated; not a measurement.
{"formula": "Y5Bi4As", "space_group": "I4/mmm", "property": "relaxed structure and formation energy", "method": {"name": "r²SCAN+rVV10", "program": "our DFT code"}, "notes": ["A learned potential took the relaxation's first steps, and DFT finished it. No distortion of lower symmetry was looked for, except any that an order of spins or orbitals brings, so the crystal may be unstable against one.", "The values with spin–orbit coupling rest on a further run, with no atom moved. All the others leave it out. In our tests on six compounds, our DFT code and VASP differed by 0.01 eV per atom on average in the coupling's effect on the formation energy.", "The hull is built from a list of measured and predicted phases of these elements, in the same method. Most of those were relaxed by a learned potential and then loosely by DFT, which in a few left the potential's cell as it was.", "In our tests the cohesive energies of 22 transition metals missed by 0.4 eV per atom on average, and a compound carries its elements' errors in proportion.", "Without spin–orbit coupling, which lowers free atoms of Tl, Pb, Bi and Po, the cohesive energy is too high.", "The states at the Fermi level are averaged over about 0.1 eV.", "A label such as Y1 counts that element's sites, in the structure's order.", "The formation energy is relative to hcp Y (ferromagnetic in r²SCAN+rVV10, unlike the real metal; the moments lower that metal by about 40 meV per Y atom), rhombohedral Bi and grey As.", "Our list of phases has no other structure of this formula, so none was compared."], "structure": {"cell": {"a": 4.389, "c": 30.969}, "sites": [["Y", "2a", 0, 0, 0], ["Y", "4e", 0, 0, 0.2006], ["Y", "4e", 0, 0, 0.4068], ["Bi", "4e", 0, 0, 0.0993], ["Bi", "4e", 0, 0, 0.3025], ["As", "2b", 0, 0, 0.5]], "relaxed_in": "r²SCAN+rVV10", "before_relaxation": {"source": "a calculated one from the Alexandria database", "space_group": "I4/mmm", "cell": {"a": 4.419, "c": 31.174}, "sites": [["Y", "2a", 0, 0, 0], ["Y", "4e", 0, 0, 0.201], ["Y", "4e", 0, 0, 0.4074], ["Bi", "4e", 0, 0, 0.0996], ["Bi", "4e", 0, 0, 0.303], ["As", "2b", 0, 0, 0.5]]}}, "values": {"formation_energy_eV_per_atom": -1.242, "energy_above_hull_meV_per_atom": 36, "cohesive_energy_eV_per_atom": 4.74, "band_gap_eV": 0.0, "states_at_fermi_level_per_eV_per_atom": 0.11, "unenhanced_sommerfeld_coefficient_mJ_per_K2_per_mol_of_atoms": 0.26, "density_g_per_cm3": 7.55, "volume_Å3_per_atom": 29.83, "magnetic_order": "none", "formation_energy_with_spin_orbit_eV_per_atom": -1.232, "band_gap_with_spin_orbit_eV": 0.0, "states_at_fermi_level_with_spin_orbit_per_eV_per_atom": 0.15, "dimensions_of_bonding": 3, "is_polar": false, "nearest_neighbours_Å": {"Y–As": 2.89, "Y–Bi": 3.08}, "neighbours": {"Y1": "2 Bi at 3.08 Å and 4 As at 3.10 Å", "Y2": "6 Bi (4 at 3.10, 1 at 3.14 and 1 at 3.16 Å) [octahedron]", "Y3": "1 As at 2.89 Å and 5 Bi (4 at 3.11 and 1 at 3.23 Å)", "Bi1": "6 Y (1 at 3.08, 4 at 3.11 and 1 at 3.14 Å) [octahedron, angles 87 to 93°]", "Bi2": "6 Y (4 at 3.10, 1 at 3.16 and 1 at 3.23 Å) [octahedron]", "As": "6 Y (2 at 2.89 and 4 at 3.10 Å) [AsY₆ octahedron]"}, "lowest_mixture_of_other_formulas": [{"formula": "YBi", "space_group": "Fm-3m", "share_of_atoms": 0.8, "formation_energy_eV_per_atom": -1.141, "structure_is_from": "the Materials Project"}, {"formula": "YAs", "space_group": "Fm-3m", "share_of_atoms": 0.2, "formation_energy_eV_per_atom": -1.831, "structure_is_from": "the Materials Project"}], "energy_above_that_mixture_meV_per_atom": 36}, "notes_on_the_results": {"notes": ["Through its 4 As, Y1 shares edges with 4 Y, and corners with 12 Y (Y–As–Y 90 to 180°). Through its 1 As, Y3 shares corners with 5 Y (Y–As–Y 90 to 180°). That count leaves out Bi.", "No lower state came from starting with parallel spins.", "Its electrons could fill whole bands, but these overlap the next by at least 0.79 eV."], "on_the_method": {"known_error": "On compounds with a large volume per atom in our tests, it missed measured formation enthalpies by 0.06 eV per atom and volumes by 1.7% on average. Its competing phases and elements may have used any of our builds. Put on one zero, their energies agreed within 0.13 meV per atom in nine of ten, but about one magnetic run in fifty ended in another state."}}, "run_times": {"relaxation_and_ground_state": ["The learned potential PET-MAD, first guess at the structure, which DFT may not use (10 atoms): 14 s on 4 vCPUs (AMD EPYC).", "Our DFT code, r²SCAN+rVV10 single point, 5 runs (10 atoms): from 11 s (25 k-points, spin-polarised) to 17 s (128 k-points, spin-polarised, light settings) on 4 vCPUs (AMD EPYC), summing to 71 s.", "Our DFT code, r²SCAN+rVV10 relaxation (10 atoms, 144 k-points, 5 steps): 11 s on 16 vCPUs (AMD EPYC).", "Our DFT code, r²SCAN+rVV10 single point with band energies (10 atoms, 243 k-points, bands at 91 k-points): 16 s on 16 vCPUs (AMD EPYC).", "Our DFT code, r²SCAN+rVV10 single point with density of states (10 atoms, 81 k-points, 648-point k-mesh for the density of states): 12 s on 16 vCPUs (AMD EPYC).", "Our DFT code, r²SCAN+rVV10+SOC single point with density of states (10 atoms, 81 k-points, 648-point k-mesh for the density of states): 23 s on 16 vCPUs (AMD EPYC).", "Together these used 22 vCPU-minutes."]}}